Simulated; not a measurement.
{"formula": "ZrIrAs", "space_group": "Imm2", "property": "optical response and colour of a metal", "method": {"name": "r²SCAN", "program": "dft", "known_error": "In our tests on 21 metals, its reflectance near 633 nm missed the measured one by 4 percentage points in the median, but by 19 to 28 in copper, TiN and AuAl₂, and in an earlier test by 38 in VN."}, "notes": ["The spectrum is that of independent particles, without local fields or spin–orbit coupling. The free electrons' damping isn't calculated, but taken as 0.1 eV. The transitions between bands are smeared by 0.1 eV, and their lifetimes, which would smooth peaks and dips, are left out.", "A reflectance is a flat surface's at normal incidence, and the colour is that of its mirror reflection in daylight. They and ε are means over polarisations. The film is free-standing and has that mean ε, and the sunlight is AM1.5G. The sphere is far smaller than the wavelength, and a value for a range is a mean over photon energy. The dip is the lowest clear local minimum from 390 to 750 nm, and its place is only rough.", "The lowest plasmon is taken as the first energy at which ε₁ rises through zero with an ε₂ under 2, or under 5 if that zero is sharp. The strongest peak of energy loss can lie far higher. Over 8 eV ε₁ often grazes zero, so the plasmon can be many eV wide, and another zero could have counted. Its energy hasn't been tested against measurement."], "values": {"unscreened_plasma_energy_of_free_electrons_eV": 3.56, "least_unscreened_plasma_energy_over_polarisations_eV": 3.26, "polarisation_of_plasmon_and_onset": "along a", "lowest_plasmon_eV": 20.68, "interband_onset_eV": null, "reflectance_percent": {"450 nm": 49, "550 nm": 45, "633 nm": 48, "650 nm": 49}, "permittivity_at_633_nm": {"ε1": 8.6, "ε2": 17}, "dip_in_reflectance": {"wavelength_nm": 530, "reflectance_percent": 45}, "interband_ε2": {"0.5 eV": 46, "0.75 eV": 31, "1 eV": 24, "1.25 eV": 22, "1.5 eV": 16, "2 eV": 17, "3 eV": 21, "5 eV": 11}, "colour_CIELAB": {"L*": 74, "a*": 4, "b*": -3, "C*": 5}, "sunlight_absorbed_by_an_opaque_piece_percent": 49, "daylight_through_a_10_nm_film_percent": 26, "width_of_hyperbolic_range_eV": 0.0, "absorption_of_a_small_sphere_in_water_um2_per_um3": {"400 to 700 nm": 10, "700 to 1350 nm": 5.2}, "mean_interband_ε2_from_800_to_2500_nm": 26}, "structure": {"cell": {"a": 4.138, "b": 6.954, "c": 7.245}, "sites": [["Zr", "2a", 0, 0, 0], ["Zr", "2b", 0, 0.5, 0.0736], ["Ir", "4d", 0, 0.2002, 0.3664], ["As", "4d", 0, 0.2577, 0.6969]], "relaxed_in": "r²SCAN", "starting_structure": "a calculated one from the Alexandria database"}, "ground_state": {"method": "r²SCAN", "program": "dft", "energy_above_hull_meV_per_atom": 68, "magnetic_order": "none"}, "notes_on_the_results": {"notes": ["The free electrons' plasma energy is 3.56 eV (3.7 along a, 3.7 along b and 3.3 along c). The plasmon is given for light polarised along a, where the crystal conducts best. That polarisation's ε₁ first rises through zero at 0.89 eV, but with an ε₂ of 23 that is too damped to count as a plasmon. The lowest zero that is sharp, or has little loss, is the plasmon at 20.68 eV.", "Up to 8 eV, the mean ε₂ of the transitions between bands has local peaks of 46 at 0.5 eV and 22 at 2.9 eV. For light polarised along a, the ε₂ of the transitions between bands is already over 1 at 0.3 eV, the lowest energy that is looked at, so no onset is given. A clear window, in which it stays under 1 just above the plasmon, is looked for only where the plasmon lies under 5 eV.", "At 633 nm, by axis, ε is 13 + 14i along a, −1.1 + 16i along b and 14 + 21i along c. Depending on the polarisation, it reflects 43% along a, 52% along b and 49% along c, a contrast of 8 points by the unrounded values.", "The absorption of a small sphere of it in water has no strong, clear peak between 0.5 and 5 eV, but rises to 45 μm² per μm³ by 5 eV. The sphere's plasmon needs ε₁ near −3.5 and a small ε₂.", "From 3.50 eV to 5.06 eV, ε₁ is negative for one polarisation and positive for another, and that is the widest of several such stretches. But to count as hyperbolic it has to be larger in size than ε₂ in both, and no such range is 0.05 eV wide. Within that stretch it comes nearest at 3.92 eV, where ε is 2.2 + 18i along a, 2.4 + 12i along b and −3.0 + 15i along c.", "The remaining notes are on the crystal's structure and ground state.", "The crystal lies 68 meV per atom above another structure of this formula, one from the Materials Project in space group F-43m."]}, "run_times": {"this_property": ["r²SCAN single point with independent-particle optics (6 atoms, 576 k-points, 288-point k-mesh for the optics, 97 bands, k·p interpolation between the k-points): 64 s on 4 vCPUs (AMD EPYC)."]}}